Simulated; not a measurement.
{"material": "amorphous SiO₂", "defect": "interstitial Ag", "method": "These results are calculated by density functional theory, in the hybrid HSE06 unless a key names another functional. The film is modelled by 6 periodic cells, with no surface, which were chosen from 12 for a low energy, a wide gap and few dangling bonds. First the learned potential PET-MAD-S 1.6 quenched them from the melt at about 80 K/ps, with springs to keep hot anions from pairing. r²SCAN then aged each by keeping whichever of over 100 local disturbances lowered it, and r²SCAN+rVV10 relaxed it to zero stress. Plain r²SCAN then relaxed its atoms once more. Each site is a random hollow of a cell. The film only relaxes about the defect, and isn't melted or annealed with it, so an impurity that was there during growth may be bonded otherwise. The search can move the defect by a bond or more, and to another place at each charge. Our plane-wave PAW DFT code relaxed each charge at fixed volume and spin, first in r²SCAN (500 eV) from distorted starts and from the neighbouring charges' structures, and then in HSE06 (450 eV) from the best of those, at the k-point (¼, ¼, ¼), with Γ too for the band edges. Spin–orbit coupling and zero-point motion are left out. Charged cells have Kumagai and Oba's correction, and vertical levels that of Gake et al., both in our own code, with the film's dielectric constants from perturbation theory in r²SCAN, at Γ in one to three of its cells.", "known_error": "In our tests, mostly on vacancies, H and main-group guests in oxides and nitrides, a site's thermodynamic level in HSE06 moved by 0.05 eV in VASP at the same structures (root mean square), by 0.2 in a cell four times as large, and by 0.2 with 60% more starts, which moved a mean of six sites by 0.1. Most hardly moved, and a few by 1 eV or more. Those starts moved HSE06's vertical levels by 0.4 eV, and formation energies in both HSE06 and r²SCAN by 0.2, apart from two sites in Si₃N₄. Where we compared them, HSE06's gaps of such cells lay from about 1.5 eV under measured ones (SiO₂ and AlN) to about 1 over (Nb₂O₅), so whether a level near an edge is in a real film's gap isn't settled.", "check_against_measurements": "In HSE06, eleven vertical levels in amorphous oxides were 0.9 eV from measured absorption, photoemission and detrapping energies (root mean square), which misses our bar of 0.6, though an absorption also has the attraction that these leave out. The error in a change was 1.2 eV, against 2.1 for predicting none. HSE06's thermodynamic levels in two silicate glasses failed against redox potentials in melts: under 80% of pairs were in order, and changes were worse than predicting none. A melt compensates each charge and these cells don't, and the errors follow the defect's charge, by about 1 eV for each unit.", "warnings": ["Some of these results are doubtful; see the notes after them."], "definitions": "A level is the Fermi level at which two relaxed charges are equal in energy, whatever barrier lies between them. A vertical level keeps the atoms of its first charge, and has no attraction between electron and hole. Each method's edges are its own highest filled and lowest empty levels of the same cell with nothing added. They can be tail states, and they and the film's own traps can lie on the miscoordinated atoms that a fast quench leaves. U is the level at which a charge gains an electron less that at which it loses one. It is given only at sites where every carrier is on or beside the defect, and the spin on the Ag changes in both steps with no bond between anions made or broken, so its mean needn't be the difference of the mean levels. A carrier counts as spread if under about half of it lies in a sphere of 15 atoms' volume. So small a cell can't hold a shallow, hydrogen-like state. A state with no unpaired electron is spin-restricted. Each method has its own state of each charge, which is the lowest that it found, except that one with a spread carrier has to be 0.7 eV lower to count, and one with a carrier trapped elsewhere 0.5 eV. Charges that weren't tried can be lower, as the film itself can trap further carriers. A bond is any contact within 0.45 Å of the covalent radii's sum that no third atom bridges at over 80°. Formation energies have the Fermi level at the method's own valence edge, and exchange atoms with fcc Ag. They leave out what the glass itself gained, where undoing the defect shows a gain. If the Ag held all the change, its formal valence would be the charge. An atom's spin or share is that in its Voronoi cell.", "charges_tried": ["+2", "+1", "0", "−1"], "charges_left_out_as_too_large_for_the_cell": ["+3"], "site": "1 of 6", "place_angstrom": [3.16, 7.04, 5.08], "the_host_cells_atoms_by_number_of_bonds_in_r2scan": {"O": {"2": 72}, "Si": {"4": 36}}, "structure_before_relaxing_made_from_the_r2scan_host": {"lattice_angstrom": [[11.376, -0.183, 0.083], [-0.183, 11.779, 0.377], [0.083, 0.377, 11.96]], "positions_angstrom": {"O1": [1.97, 9.82, 11.91], "O2": [2.3, 9.64, 4.19], "O3": [10.48, 2.21, 10.49], "O4": [1.3, 4.61, 3.98], "O5": [5.87, 3.27, 6.01], "O6": [4.55, 8.43, 3.78], "O7": [4.61, 11.02, 4.01], "O8": [11.03, 9.3, 10.87], "O9": [1.16, 7.24, 3.78], "O10": [1.61, 10.75, 9.49], "O11": [3.93, 6.27, 11.7], "O12": [4.97, 10.13, 6.44], "O13": [10.45, 5.49, 7.13], "O14": [9.49, 6.19, 12.12], "O15": [6.29, 6.56, 4.25], "O16": [8.74, 8.62, 4.32], "O17": [3.85, 6.69, 9.14], "O18": [0.23, 9.35, 2.57], "O19": [5.28, 1.68, 1.22], "O20": [6.49, 10.69, 10.13], "O21": [9.2, 9.83, 6.56], "O22": [8.81, 4.47, 2.39], "O23": [4.32, 10.02, 8.95], "O24": [0.41, 2.1, 4.07], "O25": [6.4, 5.69, 6.76], "O26": [2.71, 11.08, 7.15], "O27": [5.01, 6.68, 1.91], "O28": [6.47, 3.86, 8.61], "O29": [10.86, 10.85, 0.69], "O30": [0.01, 9.15, 5.22], "O31": [6.12, 5.9, 10.27], "O32": [1.33, 6.48, 8.06], "O33": [1.57, 1.25, 7.79], "O34": [4.58, 4.18, 1.63], "O35": [8.68, 10.7, 11.4], "O36": [2.53, 0.57, 12.23], "O37": [7.26, 2.81, 3.79], "O38": [0.4, 1.68, 1.44], "O39": [8.39, 0.94, 9.36], "O40": [8.34, 3.88, 6.79], "O41": [9.13, 7.06, 2.36], "O42": [0.98, 3.34, 6.29], "O43": [11.14, 4.56, 11.08], "O44": [3.51, 9.99, 1.9], "O45": [5.22, 8.38, 10.73], "O46": [10.27, 3.97, 5.01], "O47": [10.62, 11.44, 3.35], "O48": [2.98, 8.46, 7.41], "O49": [6.85, 8.41, 2.46], "O50": [8.49, 4.7, 10.19], "O51": [8.59, 6.02, 5.35], "O52": [1.84, 8.19, 9.87], "O53": [10.85, 8.11, 7.69], "O54": [10.34, 6.46, 9.56], "O55": [6.0, 0.86, 5.24], "O56": [10.48, 1.89, 7.87], "O57": [2.49, 5.82, 1.98], "O58": [6.36, 3.37, 11.1], "O59": [7.77, 2.43, 1.17], "O60": [2.82, 2.29, 1.79], "O61": [9.56, 1.97, 2.91], "O62": [0.11, 10.85, 7.28], "O63": [9.08, 9.69, 2.03], "O64": [10.58, 11.65, 9.97], "O65": [0.95, 3.55, 8.92], "O66": [7.04, 0.82, 11.59], "O67": [11.23, 5.51, 2.11], "O68": [4.67, 2.54, 3.69], "O69": [4.29, 10.86, 11.42], "O70": [7.08, 10.49, 5.05], "O71": [1.66, 2.88, 11.32], "O72": [7.17, 8.11, 6.27], "Si73": [8.43, 8.43, 2.76], "Si74": [10.99, 1.27, 2.9], "Si75": [2.52, 7.44, 8.6], "Si76": [9.83, 5.47, 10.72], "Si77": [10.29, 10.69, 11.25], "Si78": [1.83, 1.63, 0.7], "Si79": [5.08, 9.95, 10.34], "Si80": [6.75, 4.14, 7.05], "Si81": [5.96, 2.37, 4.67], "Si82": [9.43, 4.84, 6.08], "Si83": [3.73, 9.78, 3.46], "Si84": [5.6, 11.08, 5.29], "Si85": [8.33, 2.94, 2.59], "Si86": [7.11, 6.62, 5.65], "Si87": [11.09, 6.58, 8.14], "Si88": [2.96, 10.51, 0.49], "Si89": [1.41, 11.43, 8.04], "Si90": [4.35, 2.66, 2.11], "Si91": [10.75, 9.39, 6.72], "Si92": [0.4, 3.38, 10.44], "Si93": [3.75, 9.9, 7.46], "Si94": [4.8, 6.82, 10.46], "Si95": [0.4, 3.55, 4.8], "Si96": [1.25, 9.54, 10.5], "Si97": [0.92, 8.83, 3.95], "Si98": [9.98, 1.26, 9.28], "Si99": [6.57, 1.88, 0.26], "Si100": [9.66, 5.68, 1.75], "Si101": [1.19, 5.85, 2.94], "Si102": [0.66, 2.57, 7.66], "Si103": [8.03, 9.31, 5.59], "Si104": [5.67, 7.51, 3.1], "Si105": [7.53, 11.69, 10.82], "Si106": [10.56, 10.31, 2.19], "Si107": [3.94, 5.63, 1.33], "Si108": [6.88, 4.48, 10.05], "Ag109": [3.16, 7.04, 5.08]}}, "gap_in_hse06_ev": 7.56, "gap_in_r2scan_ev": 6.42, "levels": [{"charges": "+2/+1", "above_valence_edge_in_hse06_ev": -0.73, "below_conduction_edge_in_hse06_ev": 8.29, "notes_on_hse06": ["Here it lies below the valence edge, so charge +2 is at best metastable."]}, {"charges": "+1/0", "above_valence_edge_in_hse06_ev": 4.82, "below_conduction_edge_in_hse06_ev": 2.74, "above_valence_edge_in_r2scan_ev": 3.96}, {"charges": "0/−1", "above_valence_edge_in_hse06_ev": 6.86, "below_conduction_edge_in_hse06_ev": 0.7, "above_valence_edge_in_r2scan_ev": 5.78}], "vertical_levels": [{"from_charge": "+2", "to_charge": "+1", "above_valence_edge_in_hse06_ev": 0.52, "below_conduction_edge_in_hse06_ev": 7.04}, {"from_charge": "+1", "to_charge": "0", "above_valence_edge_in_hse06_ev": 6.14, "below_conduction_edge_in_hse06_ev": 1.42}, {"from_charge": "0", "to_charge": "+1", "above_valence_edge_in_hse06_ev": 3.76, "below_conduction_edge_in_hse06_ev": 3.8}, {"from_charge": "0", "to_charge": "−1", "above_valence_edge_in_hse06_ev": 7.44, "below_conduction_edge_in_hse06_ev": 0.12}, {"from_charge": "−1", "to_charge": "0", "above_valence_edge_in_hse06_ev": 6.16, "below_conduction_edge_in_hse06_ev": 1.4}], "u_by_charge_in_hse06_ev": {"+1": 5.56, "0": 2.04}, "states_in_hse06": [{"charge": "+2", "unpaired_electrons": 1, "carriers": "on or beside the defect", "correction_included_in_hse06_ev": 2.09, "bonds_of_the_added_Ag": "O at 2.10, O at 2.13, O at 2.45, O at 2.51, O at 2.53 Å", "atoms_with_most_spin": [{"atom": "Ag109", "spin": 0.53}, {"atom": "O4", "spin": 0.14, "from_the_added_atom_angstrom": 2.1, "bonds": "Si at 1.69, Si at 1.71, Ag at 2.13 Å"}, {"atom": "O32", "spin": 0.12, "from_the_added_atom_angstrom": 2.1, "bonds": "Si at 1.70, Si at 1.72, Ag at 2.10 Å"}], "unpaired_electrons_tried_in_either_method": [1], "starts": {"HSE06": 2, "r²SCAN": 17}, "largest_force_ev_per_angstrom": 0.011, "relaxed_positions_of_atoms_that_moved_over_0.15_angstrom": {"O4": [1.28, 4.71, 4.15], "O9": [1.21, 7.22, 3.93], "O13": [10.56, 5.64, 6.98], "O32": [1.34, 6.57, 7.91], "O40": [8.39, 3.97, 6.91], "Ag109": [1.52, 5.77, 5.98]}}, {"charge": "+1", "unpaired_electrons": 0, "carriers": "on or beside the defect", "lowest_of_the_charges_tried_at_fermi_levels": "below 4.82 eV", "formation_energy_in_r2scan_ev": -1.28, "correction_included_in_hse06_ev": 0.65, "bonds_of_the_added_Ag": "O at 2.37, O at 2.47, O at 2.50 Å", "unpaired_electrons_tried_in_either_method": [0, 2], "starts": {"HSE06": 1, "r²SCAN": 13}, "largest_force_ev_per_angstrom": 0.038, "relaxed_positions_of_atoms_that_moved_over_0.15_angstrom": {"O6": [4.39, 8.37, 3.81], "O15": [6.15, 6.57, 4.32], "O41": [8.95, 7.07, 2.29], "O49": [6.74, 8.48, 2.57], "O67": [11.17, 5.65, 2.19], "Ag109": [3.08, 7.02, 5.46]}}, {"charge": "0", "unpaired_electrons": 1, "carriers": "on or beside the defect", "lowest_of_the_charges_tried_at_fermi_levels": "above 4.82 eV and below 6.86 eV", "formation_energy_in_r2scan_ev": 2.68, "bonds_of_the_added_Ag": "none", "atoms_with_most_spin": [{"atom": "Ag109", "spin": 0.68}], "unpaired_electrons_tried_in_either_method": [1], "starts": {"HSE06": 1, "r²SCAN": 21}, "largest_force_ev_per_angstrom": 0.025, "relaxed_positions_of_atoms_that_moved_over_0.15_angstrom": {"Ag109": [3.45, 5.47, 5.85]}}, {"charge": "−1", "unpaired_electrons": 0, "carriers": "on or beside the defect", "lowest_of_the_charges_tried_at_fermi_levels": "above 6.86 eV", "formation_energy_in_r2scan_ev": 8.46, "correction_included_in_hse06_ev": 0.19, "bonds_of_the_added_Ag": "none", "other_minima": [{"uncorrected_energy_over_this_in_hse06_ev": 0.16, "unpaired_electrons": 0}], "unpaired_electrons_tried_in_either_method": [0], "starts": {"HSE06": 2, "r²SCAN": 13}, "largest_force_ev_per_angstrom": 0.029, "relaxed_positions_of_atoms_that_moved_over_0.15_angstrom": {"O2": [2.41, 9.36, 4.19], "O4": [1.19, 4.43, 3.84], "O6": [4.88, 8.63, 3.7], "O7": [4.48, 11.08, 4.15], "O9": [0.93, 7.14, 3.63], "O15": [6.49, 6.59, 4.18], "O18": [0.37, 9.43, 2.56], "O24": [0.3, 1.97, 4.18], "O41": [9.31, 6.98, 2.43], "O49": [6.97, 8.21, 2.22], "O63": [9.2, 9.54, 1.91], "O67": [11.24, 5.31, 1.98], "Si73": [8.5, 8.32, 2.68], "Ag109": [3.5, 5.86, 5.38]}}], "notes_on_the_results": {"warnings": ["HSE06 often shares a hole between two O in silica, as at five of our six sites of Al there, where spin resonance finds it on one."]}}